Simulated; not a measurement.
{"formula": "KAs4O6Cl", "space_group": "P6/mmm", "property": "phonon spectrum", "method": {"name": "harmonic phonons by finite displacements in r²SCAN+rVV10", "program": "The DFT code for the forces and phonopy 4.13 for the interpolation, with our own scripts for the force constants and sums", "known_error": "In our tests of r²SCAN on insulators without moments, the highest optical frequency at Γ, without any longitudinal shift, was typically 1.3% from the measured one (91 crystals) and the entropy at 298 K 1.2% (62), with nine in ten within about 6 and 4%, but one soft polar mode was 30% too low."}, "notes": ["The force constants are from frozen waves at 8 distinct wavevectors, on a superlattice that is at least 17 Å across.", "The LO–TO splitting is from Born charges and ε∞ found by perturbation theory with r²SCAN.", "The sums over the modes are given whether or not the crystal survives to each temperature, and leave out anharmonicity and thermal expansion.", "An instability between the calculated wavevectors could be missed, as could a weak one to a uniform strain.", "The Debye temperature is that of a Debye spectrum with the same mean frequency, and can lie far from the usual one, which rests on the sound waves.", "The dispersion's lines are in the reciprocal axes of the conventional cell, and run from Γ up to the wave that doubles the primitive cell. A point with * is interpolated, which is least sure for the lowest branches, and can make a real mode imaginary. At ζ = 0 the longitudinal modes have their shift for that direction.", "The remaining notes are on the crystal's structure and ground state.", "The gap in r²SCAN+rVV10 is typically 20 to 30% too narrow, by our tests."], "caution": "Some of these results are doubtful; see the notes after them.", "values": {"has_imaginary_modes": null, "highest_frequency_cm-1": 820, "optical_frequencies_at_gamma_cm-1": [24, 24, 61, 65, 70, 84, 84, 92, 92, 100, 135, 166, 166, 178, 178, 225, 243, 304, 304, 306, 306, 539, 539, 554, 554, 583, 583, 585, 585, 648, 692, 807, 820], "frequencies_at_zone_boundary_cm-1": {"A": [14, 14, 18, 18, 54, 64, 70, 74, 86, 86, 91, 91, 112, 140, 170, 170, 174, 174, 230, 238, 304, 304, 306, 306, 539, 539, 554, 554, 583, 583, 585, 585, 690, 690, 809, 818], "M": [28, 39, 40, 58, 73, 79, 79, 83, 101, 110, 113, 126, 168, 181, 195, 203, 208, 214, 217, 218, 246, 249, 311, 327, 545, 559, 578, 587, 589, 603, 610, 633, 728, 755, 776, 804], "L": [34, 36, 44, 61, 78, 83, 85, 87, 100, 104, 108, 122, 175, 176, 196, 201, 210, 214, 216, 216, 246, 249, 318, 320, 545, 559, 583, 587, 589, 598, 618, 624, 741, 741, 784, 797]}, "dispersion_cm-1": {"(ζ, 0, 0)": {"ζ = 0": [0, 0, 0, 24, 24, 61, 65, 70, 84, 88, 92, 100, 115, 135, 166, 166, 178, 178, 225, 243, 304, 304, 306, 334, 539, 539, 554, 554, 583, 583, 585, 648, 692, 730, 807, 820], "ζ = 1/4*": [23, 35, 37, 50, 79, 83, 86, 94, 107, 110, 122, 130, 134, 139, 143, 154, 168, 180, 234, 247, 286, 289, 310, 329, 542, 553, 557, 571, 585, 587, 630, 664, 666, 743, 797, 814], "ζ = 1/2": [28, 39, 40, 58, 73, 79, 79, 83, 101, 110, 113, 126, 168, 181, 195, 203, 208, 214, 217, 218, 246, 249, 311, 327, 545, 559, 578, 587, 589, 603, 610, 633, 728, 755, 776, 804]}, "(ζ, ζ, 0)": {"ζ = 0": [0, 0, 0, 24, 24, 61, 65, 70, 84, 88, 92, 100, 115, 135, 166, 166, 178, 178, 225, 243, 304, 304, 306, 334, 539, 539, 554, 554, 583, 583, 585, 648, 692, 730, 807, 820], "ζ = 1/3": [40, 73, 73, 73, 73, 91, 91, 94, 120, 120, 127, 129, 167, 167, 172, 172, 173, 183, 259, 259, 266, 266, 289, 299, 549, 572, 590, 592, 592, 592, 615, 615, 756, 756, 780, 780], "ζ = 1/2": [28, 39, 40, 58, 73, 79, 79, 83, 101, 110, 113, 126, 168, 181, 195, 203, 208, 214, 217, 218, 246, 249, 311, 327, 545, 559, 578, 587, 589, 603, 610, 633, 728, 755, 776, 804]}, "(0, 0, ζ)": {"ζ = 0": [0, 0, 0, 24, 24, 65, 70, 84, 84, 92, 92, 100, 105, 140, 166, 166, 178, 178, 225, 243, 304, 304, 306, 306, 539, 539, 554, 554, 583, 583, 585, 585, 689, 692, 807, 820], "ζ = 1/4*": [8, 8, 22, 22, 32, 65, 70, 85, 85, 88, 92, 92, 110, 140, 168, 168, 176, 176, 227, 241, 304, 304, 306, 306, 539, 539, 554, 554, 583, 583, 585, 585, 689, 691, 808, 819], "ζ = 1/2": [14, 14, 18, 18, 54, 64, 70, 74, 86, 86, 91, 91, 112, 140, 170, 170, 174, 174, 230, 238, 304, 304, 306, 306, 539, 539, 554, 554, 583, 583, 585, 585, 690, 690, 809, 818]}}, "density_of_states": {"bin_width_cm-1": 50, "percent_of_modes": [6, 18, 13, 11, 7, 6, 6, 0, 0, 0, 3, 13, 5, 2, 3, 4, 2]}, "mean_frequency_cm-1": 316, "mean_frequency_by_element_cm-1": {"K": 91, "As": 227, "O": 452, "Cl": 79}, "debye_temperature_of_the_mean_frequency_K": 606, "widest_gap_cm-1": 205, "branch_groups": [{"branches": 24, "range_cm-1": [0, 334], "kinetic_energy_percent": {"As": 42, "O": 34, "Cl": 12, "K": 12}}, {"branches": 12, "range_cm-1": [539, 820], "kinetic_energy_percent": {"O": 83, "As": 17}}], "zero_point_energy_meV_per_atom": 58.8, "vibrational_free_energy_meV_per_atom": {"50 K": 58, "100 K": 55, "200 K": 39, "298 K": 15, "600 K": -94, "1000 K": -295}, "vibrational_entropy_J_per_K_mol_atoms": {"50 K": 3.7, "100 K": 9.8, "200 K": 19.5, "298 K": 26.8, "600 K": 41.9, "1000 K": 54.1}, "isochoric_heat_capacity_J_per_K_mol_atoms": {"50 K": 6.3, "100 K": 11.4, "200 K": 16.6, "298 K": 19.7, "600 K": 23.2, "1000 K": 24.3}, "isochoric_specific_heat_at_298_K_J_per_g_K": 0.502, "mean_on_site_force_constant_N_per_m": {"K": 21, "As": 383, "O": 247, "Cl": 16}, "rms_displacement_along_one_axis_at_298_K_Å": null, "rms_displacement_along_one_axis_at_0_K_Å": null, "rms_displacement_by_axis_at_298_K_Å": null}, "structure": {"cell": {"a": 5.237, "c": 8.738}, "sites": [["K", "1a", 0, 0, 0], ["As", "4h", "1/3", "2/3", 0.2933], ["O", "6i", 0.5, 0, 0.1814], ["Cl", "1b", 0, 0, 0.5]], "relaxed_in": "r²SCAN+rVV10", "starting_structure": "a measured one from the Crystallography Open Database"}, "ground_state": {"method": "r²SCAN+rVV10", "program": "dft", "energy_above_hull_meV_per_atom": 0, "magnetic_order": "none"}, "notes_on_the_results": {"notes": ["The optical frequencies at Γ are without the shift of the longitudinal modes, which takes none above the highest.", "The zone's boundary is listed only where a wave doubles the cell. The softest mode there has 70% of its kinetic energy on As and 21% on O, and moves the atoms mostly perpendicular to c.", "A mode at Γ or on the zone's boundary is too soft, beside the calculation's noise, to be sure of its frequency or that it's real, so the displacements are unsettled and may be far off, and the sums at 50 to 200 K are less sure than the rest."]}, "run_times": {"this_property": ["r²SCAN+rVV10 single point (12 atoms, 144 k-points): 15 s on 4 vCPUs (AMD EPYC).", "r²SCAN+rVV10 single point, 11 runs: from 11 s (12 atoms, 144 k-points) to 23 s (24 atoms, 72 k-points) on 16 vCPUs (AMD EPYC), summing to 2.9 min.", "r²SCAN+rVV10 single point, 32 runs: from 10 s (24 atoms, 72 k-points) to 2.0 min (72 atoms, 24 k-points) on 16 vCPUs, summing to 20 min.", "r²SCAN DFPT permittivity and Born charges with their ground state (12 atoms, 75 k-points, further k-points of its own for the field's response): 8 s on 16 vCPUs (AMD EPYC).", "phonopy, phonon spectrum and thermal properties from given force constants (12 atoms): 5 s on 4 vCPUs (Intel Xeon).", "phonopy, phonon density of states from given force constants (12 atoms): 2 s on 4 vCPUs (Intel Xeon).", "phonopy, phonon dispersion from given force constants (12 atoms): 1 s on 4 vCPUs (Intel Xeon).", "Together these used 6.1 vCPU-hours."]}}